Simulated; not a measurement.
{"formula": "K3Sc2USe6", "space_group": "C2/m", "property": "Bader charges", "method": {"name": "r²SCAN+rVV10, with Bader's analysis of the density", "program": "our DFT code", "known_error": "In our tests on over 100 crystals, our DFT code's and VASP's mean charges of an element differed by 0.01 e in the median, and by about 0.3 e at most, in perchlorates, where our DFT code's match a calculation with all the electrons."}, "notes": ["A Bader charge is not an oxidation state: in a salt it's usually smaller, and in an alloy it also counts how the atoms share the space.", "Our own script averages the atoms' charges, and gives any maximum of the density on a bond between two like atoms of a non-metal or metalloid to those atoms.", "The values leave out spin–orbit coupling.", "The remaining notes are on the crystal's structure and ground state.", "A partly filled 5f shell has several states in r²SCAN, and a calculation can end in one that is up to 0.1 eV per atom above the lowest, with another gap and another ranking of the magnetic orders.", "The ground state's moments on uranium are the spins alone, without the orbital moments that spin–orbit coupling brings. The real moments on uranium, and their order, may be quite different, or they may vanish.", "r²SCAN puts the filled 5f levels of uranium too high and the empty ones too low, so the real gap may be much wider than r²SCAN's.", "r²SCAN+rVV10 can choose the wrong magnetic order, or give one to a crystal that really has none."], "caution": "The crystal's structure or ground state is in some doubt; see the notes after the results.", "structure": {"cell": {"a": 7.081, "b": 12.268, "c": 7.906, "beta": 107.45}, "sites": [["K", "2a", 0, 0, 0], ["K", "4g", 0, 0.3373, 0], ["Sc", "4h", 0, 0.1672, 0.5], ["U", "2d", 0, 0.5, 0.5], ["Se", "4i", 0.2159, 0, 0.7015], ["Se", "8j", 0.2435, 0.3243, 0.7028]], "relaxed_in": "r²SCAN+rVV10", "starting_structure": "a calculated one from the Alexandria database"}, "values": {"mean_charges_e": {"K": 0.79, "Sc": 1.81, "U": 1.86, "Se": -1.31}, "mean_basin_volumes_Å3": {"K": 21.1, "Sc": 11.2, "U": 22.1, "Se": 36.6}}, "ground_state": {"method": "r²SCAN+rVV10", "program": "our DFT code", "energy_above_hull_meV_per_atom": 13, "magnetic_order": "antiferromagnetic", "kind_of_order_is_decided_in_this_method": false}, "notes_on_the_results": {"notes": ["The remaining notes are on the crystal's structure and ground state.", "The magnetic order is undecided, since the lowest states are too close to rank with confidence.", "The gap depends on the order: in r²SCAN+rVV10 and on the same k-points, another state, with a net moment of 3.0 μB per formula unit, has no gap."]}, "run_times": {"this_property": ["Our DFT code, r²SCAN+rVV10 single point with Bader charges, with its SCF unconverged (24 atoms, 144 k-points, spin-polarised): 28 min on 16 vCPUs (Intel Xeon).", "Our DFT code, r²SCAN+rVV10 single point with Bader charges (24 atoms, 144 k-points, spin-polarised): 40 min on 32 vCPUs (Intel Xeon).", "Together these used 29 vCPU-hours."]}}